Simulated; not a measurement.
{"formula": "SmFeO3", "space_group": "Pnma", "property": "the gap and the moments in a hybrid functional", "method": {"name": "a hybrid functional, starting from the crystal as relaxed in r²SCAN+U (U = 2.5 eV on Fe)", "program": "dft", "settings": {"hybrid": "PBE0"}, "run_in": "PBE0", "as_run": ["The DFT code calculated the crystal as relaxed in r²SCAN+U, with no atom moved and in its magnetic order, in PBE0, which has 25% exact exchange at every range, with the rest of exchange and correlation from PBE."], "in_general": "Bands and any moments are made self-consistent in the hybrid from the ground state's magnetic order, with atoms held and without spin–orbit coupling. The less a crystal screens, the more exact exchange it needs. In our tests against 125 nonmagnetic solids' measured gaps, HSE06 was mostly nearer where PBE0 gave under 5 eV, which averaged 0.5 too wide. PBE0 was nearer above. Beyond 6.5 eV both fell short. The DFT code gives the levels and the moments, and our own scripts find the band edges among them.", "caveats": ["The 4f electrons of Sm are held in the core, so these bands lack their levels, some of which may really lie inside a gap.", "Our PAW files hold the 4f electrons of Sm in the core, as those of a trivalent ion, so its 4f moments and levels are left out unless a method treats that shell by name."]}, "notes": ["The DFT code calculated the crystal as relaxed in r²SCAN+U, with no atom moved and in its magnetic order, in PBE0, which has 25% exact exchange at every range, with the rest of exchange and correlation from PBE.", "The 4f electrons of Sm are held in the core, so these bands lack their levels, some of which may really lie inside a gap."], "values": {"band_gap_by_PBE0_in_eV": 4.39}, "structure": {"cell": {"a": 5.626, "b": 7.716, "c": 5.384}, "sites": [["Sm", "4c", 0.061, 0.25, 0.5157], ["Fe", "4a", 0, 0, 0], ["O", "4c", 0.4697, 0.25, 0.4024], ["O", "8d", 0.2012, 0.5512, 0.3]], "relaxed_in": "r²SCAN+U (U = 2.5 eV on Fe)", "starting_structure": "a measured one from the Crystallography Open Database"}, "notes_on_the_results": {"notes": ["Band gap (PBE0): 4.39 eV, direct, at the zone-boundary point k = (0, 0.5, 0.5). r²SCAN+U's own gap is 2.67 eV, and direct. Here k is in the reciprocal axes of the conventional cell.", "Moments in PBE0: Fe 3.99 (3.93 before) μB, with a net moment of 0.00 μB per formula unit."]}, "run_times": {"this_calculation": ["PBE0 single point with band energies (20 atoms, 36 k-points, bands at 8 k-points, spin-polarised): 11 min on 16 vCPUs (AMD EPYC)."]}}